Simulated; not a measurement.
{"material": "amorphous La₄₀Zr₃₁Ti₂₉ oxide", "nominal_atomic_percent": {"La": 14.29, "O": 64.29, "Ti": 10.36, "Zr": 11.07}, "how_its_cells_were_made": "The learned potential PET-MAD-S 1.6 cooled 6 melts of about 98 atoms (starting temperature 4000 to 4300 K) at 88 to 95 K/ps, with its pressure corrected to DFT's, to 45% of their starting temperature, and then to 300 K in a few ps. VASP, in r²SCAN+rVV10 without spin, then relaxed each glass's atoms and volume at 0 K. Springs kept the hot anions from pairing. So fast a quench leaves more disorder than a real glass has, and the composition may really crystallise or unmix.", "cell": "Number 3 of 6. One cell's values scatter about the glass's.", "atoms_in_the_cell": {"La": 14, "O": 65, "Ti": 11, "Zr": 11}, "structure": {"method": "A learned potential's quench, last relaxed in r²SCAN+rVV10 by our DFT code.", "cubic_cell_side_angstrom": 11.209, "positions_angstrom": {"La": [[3.51, 3.33, 4.47], [10.3, 9.5, 5.88], [5.54, 1.26, 1.53], [1.25, 5.38, 9.49], [9.06, 2.56, 1.08], [2.61, 6.96, 5.69], [6.15, 9.54, 10.81], [9.33, 8.38, 9.29], [9.24, 6.19, 0.97], [5.24, 7.52, 2.96], [7.09, 6.84, 6.32], [5.57, 4.83, 10.9], [10.74, 2.01, 8.01], [8.85, 9.88, 1.77]], "O": [[6.4, 4.74, 7.57], [5.37, 7.33, 10.41], [3.18, 1.36, 5.88], [3.53, 5.91, 3.81], [5.27, 2.94, 6.19], [10.35, 6.44, 10.06], [7.75, 10.56, 9.13], [5.45, 0.82, 10.15], [3.87, 2.69, 0.42], [8.31, 3.09, 8.77], [6.51, 1.25, 7.75], [10.06, 2.47, 3.29], [6.48, 5.82, 4.22], [4.24, 2.77, 8.54], [11.17, 9.02, 8.02], [4.4, 5.85, 1.4], [2.74, 9.29, 6.67], [1.22, 9.99, 1.45], [1.57, 11.15, 10.09], [7.61, 0.31, 0.42], [1.77, 10.76, 3.85], [3.79, 10.93, 0.3], [5.44, 3.25, 2.99], [1.81, 2.83, 10.04], [9.77, 7.84, 2.64], [5.22, 10.94, 6.13], [10.5, 5.18, 2.85], [2.72, 8.67, 9.68], [8.29, 8.79, 7.12], [7.73, 5.57, 10.29], [10.01, 1.25, 10.16], [6.35, 9.63, 2.26], [8.06, 8.33, 0.21], [10.85, 4.29, 8.27], [10.27, 0.5, 1.55], [6.23, 8.62, 4.89], [7.7, 3.22, 4.88], [1.18, 1.74, 1.25], [2.33, 3.95, 2.5], [8.94, 1.65, 6.62], [3.84, 5.44, 9.15], [9.92, 4.12, 10.92], [8.94, 5.97, 7.72], [1.04, 6.49, 7.41], [10.25, 11.16, 4.16], [3.28, 8.51, 1.45], [0.74, 8.39, 4.43], [0.62, 0.16, 7.06], [1.88, 5.1, 0.44], [9.81, 7.01, 5.3], [7.78, 4.53, 2.0], [10.31, 3.77, 5.67], [3.43, 8.78, 4.03], [1.2, 2.46, 4.22], [10.36, 9.82, 10.91], [4.57, 0.24, 3.64], [3.44, 0.28, 8.25], [0.78, 5.5, 4.85], [5.64, 9.0, 8.31], [4.68, 6.63, 7.03], [3.11, 4.57, 6.43], [6.89, 2.79, 0.01], [7.89, 10.81, 5.46], [1.37, 7.08, 2.48], [7.47, 0.84, 3.18]], "Ti": [[1.91, 8.91, 2.91], [2.71, 5.72, 2.12], [9.1, 4.83, 9.37], [4.48, 4.57, 7.57], [11.19, 3.89, 4.11], [6.87, 4.21, 3.51], [2.12, 3.23, 0.67], [11.12, 0.17, 11.12], [2.58, 9.63, 0.21], [10.9, 6.88, 3.71], [4.53, 1.42, 7.13]], "Zr": [[3.29, 10.65, 5.17], [8.83, 1.36, 4.61], [3.39, 1.35, 9.96], [1.65, 10.09, 8.18], [4.29, 7.57, 8.84], [7.27, 2.99, 6.92], [6.89, 10.27, 7.31], [10.67, 5.59, 6.62], [7.34, 1.34, 9.81], [6.29, 10.51, 4.15], [0.51, 0.94, 3.05]]}}, "density": {"method": "The volume that VASP's r²SCAN+rVV10 gave after the learned potential's quench.", "known_error": "It was 4% from the measured density (root mean square) in 45 oxide glasses and dense films.", "g_per_cm3": 5.32}, "thermal_conductivity": {"method": "Calculated by the harmonic theory of Allen and Feldman, in r²SCAN+rVV10 without spin, by our plane-wave PAW DFT code. That relaxed the cell's atoms again at its volume, to 0.003 eV/Å, and found its force constants by perturbation theory, at 500 eV and Γ. They were interpolated to 4×4×4 wavevectors, with the long-ranged forces of the Born charges. A mode's diffusivity sums its couplings to the others by the heat flux, and we gave that sum's delta function a Gaussian's standard deviation of 1 meV, which is four spacings of the lower half of the modes. The modes have Bose–Einstein statistics, and the structure is frozen at every temperature. Anharmonicity, the long free paths of sound waves, any electrons' heat and a film's interfaces are left out.", "known_error": "It usually reads low, and it failed its check on films. For about 55 bulk oxide glasses at room temperature, it gave a median 0.8 of the measured value, and 0.65 to 1.1 for eight in ten. About a quarter of those were measured as diffusivities, which we multiplied by our own heat capacities. For 19 oxide and nitride films the median was 0.8 too, but that range was 0.5 to 1.6, and it predicted the changes between one laboratory's films no better than assuming none. In–Zn and In–Ga–Zn oxides read 0.45 to 0.75, and no oxide of Hf or Zr could be checked. Other temperatures are nearly unchecked, and the cold values can be much lower still, as Si₃N₄'s was at 100 K.", "at_300_k_w_per_m_k": 0.841, "along_x_y_and_z_at_300_k_w_per_m_k": [0.704, 0.914, 0.905], "by_temperature_w_per_m_k": {"100 K": 0.416, "150 K": 0.581, "200 K": 0.699, "250 K": 0.783, "300 K": 0.841, "400 K": 0.913, "500 K": 0.953, "600 K": 0.976}}, "dielectric_response": {"method": "Perturbation theory in r²SCAN+rVV10 by our DFT code, on a shifted 2×2×2 mesh, with the ions' part from the harmonic modes at Γ. One soft mode can dominate that part in a cell.", "known_error": "These weren't themselves checked against measurements. In 356 oxide cells both constants were a median 2% above those of a method in VASP, whose static constant erred by about 25% against measured oxides. That one was 1.6 to 1.8 times too high for five of nine films with much La or Zr, and only 0.4 to 0.6 of the four highest measured constants, those of Nb₂O₅, SrTa₂O₆, LaLuO₃ and a bismuth borate.", "electronic_dielectric_constant": 4.5, "static_dielectric_constant": 22.2, "mean_born_charges_e": {"La": 4.33, "O": -2.54, "Ti": 4.51, "Zr": 5.0}}, "run_times": ["r²SCAN+rVV10 relaxation, perturbation theory with a field and Allen–Feldman sums in our DFT code (101 atoms): 731 s on 16 vCPUs (AMD EPYC)."]}